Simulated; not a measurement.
{"formula": "CuPtPS2", "space_group": "Cmc2_1", "property": "refractive index and optical absorption", "method": {"name": "r²SCAN by independent particles, moved to HSE06's gap, without excitons, local fields, phonons or spin–orbit coupling", "program": "dft", "known_error": "In our tests on 54 crystals with direct gaps over 1.2 eV, it missed the refractive index measured below the gap by 3% on average, while Abbe numbers were about a quarter too high, and absorption near the edge was often only half the measured."}, "notes": ["If p, d or f levels of Pt form a band edge, spin–orbit coupling mixes them, which can brighten a weak or forbidden transition, though not one that parity forbids, and can shrink the spread between polarisations.", "The onsets share the error of HSE06's gap. In our tests on nine compounds of Pd, Pt or Ir without moments, none an oxide, fluoride or chloride, HSE06 missed the measured gap by 0.3 eV on average, either way.", "Coordinates of k are in the reciprocal axes of the conventional cell.", "The remaining notes are on the crystal's structure and ground state.", "r²SCAN puts Cu's and Ag's filled d levels too high, so such a compound's gap is typically 0.6 to 1.1 eV too narrow, and can close."], "values": {"refractive_index_at_long_wavelengths": 3.88, "electronic_permittivity": 15.1, "refractive_index_at_589_nm": 4.17, "refractive_index_at_589_nm_by_polarisation": {"along a": 3.7, "along b": 4.51, "along c": 4.27}, "birefringence_at_long_wavelengths": 0.008, "birefringence_at_589_nm": 0.809, "abbe_number": null, "onset_of_direct_absorption_at_1_per_μm_eV": 1.28, "onset_above_band_gap_eV": 0.57, "onset_of_direct_absorption_at_10_per_μm_eV": 1.5, "direct_absorption_at_589_nm_per_μm": 29, "efficiency_of_an_ideal_solar_cell_0.5_μm_thick_by_direct_absorption_percent": 14.1}, "structure": {"cell": {"a": 3.684, "b": 15.705, "c": 5.734}, "sites": [["Cu", "4a", 0, 0.0501, 0], ["Pt", "4a", 0, 0.3177, 0.017], ["P", "4a", 0, 0.2685, 0.4093], ["S", "4a", 0, 0.0846, 0.621], ["S", "4a", 0, 0.3784, 0.628]], "relaxed_in": "r²SCAN", "starting_structure": "a calculated one, made by putting other elements into a structure from the Materials Project or the Crystallography Open Database and relaxing it with the learned potential PET-OMat"}, "ground_state": {"method": "r²SCAN", "program": "dft", "energy_above_hull_meV_per_atom": 0, "magnetic_order": "none"}, "notes_on_the_results": {"notes": ["Every transition is moved up by 0.56 eV, which makes the least direct gap 1.26 eV, as in HSE06. The band gap in HSE06 is 0.71 eV, and without phonons nothing is absorbed between the two.", "The transition across r²SCAN's least direct gap, at a point near k = (0, 1, 0.34), is weak: its Kane energy 2|p|²/m is 0.62 eV, as a mean over polarisations (1.9 along a, 0.00 along b and 0.00 along c). The first transition at that point whose mean Kane energy is 1 eV or more lies 1.85 eV higher.", "Some polarisation reaches 1 per μm at 1.26 eV, and at 1.42 eV all of them do, a spread of 0.16 eV. By axis, it is first reached at 1.26 eV along a, 1.42 eV along b and 1.35 eV along c.", "Up to 8 eV, the mean ε₂, smoothed, has peaks of 16 at 2.9 eV and 11 at 4.4 eV.", "Light of 589 nm lies above the direct gap, so the index there is the real part of a complex one, which we haven't tested and which can change fast with the wavelength. The mean index doesn't rise from 656 nm to 486, where it is 4.39 and 3.90, so it has no Abbe number.", "Sunlight (AM1.5G) offers 60.1 mA/cm² above the band gap of 0.71 eV, of which a film 500 nm thick on a mirror, with no reflection at its front, absorbs 36.3 by direct transitions. With only the radiative loss of a perfect absorber with that gap, a film's efficiency would be 14.1%. With so indirect a gap a real film also absorbs with a phonon's help, as silicon does, and could be far more efficient."]}, "run_times": {"this_property": ["HSE06 single point with band energies (10 atoms, 135 k-points, bands at 11 k-points): 51 s on 16 vCPUs (AMD EPYC).", "HSE06 single point (10 atoms, 135 k-points): 64 s on 16 vCPUs (AMD EPYC).", "r²SCAN single point with independent-particle optics, 2 runs (10 atoms, 200 k-points): 31 s (1 k-point for the optics, 24 empty bands) and 6.7 min (45 empty bands) on 4 vCPUs (AMD EPYC).", "Together these used 60 vCPU-minutes."]}}